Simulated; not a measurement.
{"subject": "Segregation of S in place of Al to the coincidence interface of Al-terminated θ-CuAl2(001) with N-terminated WC-type TaN(0001)", "series": ["Guests in place of Al at the coincidence interface of Al-terminated θ-CuAl2(001) with N-terminated WC-type TaN(0001), in which the guest changes", "S in place of Al at the interfaces of CuAl2 (θ phase), in which the other material or the faces that meet changes"], "method": "Plane-wave PAW r²SCAN, at a cutoff of 510 eV, with no spin–orbit coupling, zero-point energy or entropy. The periodic cell has 210 sites and one guest for every 1.08 nm² of the interface, 8.5 Å from its images. Its size is fixed, and its second interface, whose atoms are held, is 13.8 Å away across the CuAl2. The learned potential PET-MAD proposed forms at the interface from 90 starts. r²SCAN relaxed 7 of those forms, mostly the likeliest to be lowest. The perfect crystal, in a cell of 96 sites, was searched likewise. Throughout, the perfect crystal included, the guest replaces one Al atom. It may prefer another sort of site, which isn't compared here. A guest beside a vacancy wasn't tried, and a large one may lie lower there. Nor was it tried on the sites of the TaN or inside that, where it may lie lower. Relaxations ran to 0.015 eV/Å, looser than the program's default, on 4 k-points with a Gaussian smearing of 0.25 eV. Each energy is a single point on 24 k-points, at a smearing of 0.15 eV, with a search for lower electronic states, extrapolated to no smearing. In those the program solves a few k-points and interpolates to the rest, which isn't its default, and the search's trials take a coarser mesh. The other cells' meshes are about as dense. The other methods are such single points on r²SCAN's lowest structures, scaled to their own volume of CuAl2: PBEsol (480 eV, lengths × 1.0011) and RPBE (480 eV, lengths × 1.0199). Neighbours are an element's atoms up to 1.25 times as far as its nearest. A Bader charge is left out where the program warned that the basins are ill-defined. A segregation energy is a form's energy less that of the guest's lowest form in the perfect crystal, so a negative one means that the interface binds it. Whether the guest would dissolve or precipitate isn't tested.", "known_errors": "In our tests on 6 cases at interfaces, twice the area moved the lowest segregation energy by 0.04 eV on average (8% of the mean size, and at most 0.11 eV), and the change in the work of separation by 0.07 eV on average (8% of the mean size, and at most 0.18 eV). Harder searches on other potentials found a form over 0.05 eV lower, in the bulk or at the interface, in none of 20 random cases, and on the faces in 4 of 20. None of those tests had a compound wire or SiO2. ", "lab_check": "Too few measurements could be compared to pass or fail our segregation energies at interfaces. Against the only one, a loosely measured enthalpy at Al's interface with Al₂O₃, r²SCAN bound the guest too weakly, by 57% of the measured size.", "clean_interface": {"method": "r²SCAN", "surface_cells_of_wire_and_partner": [3, 15], "angle_between_their_shortest_lattice_vectors_deg": 15.0, "wire_strain_percent": 0, "partner_principal_strains_percent": [0.1, -3.7], "wire_thickness_A": 13.8, "partner_thickness_A": 9.8, "wire_atoms_in_a_full_layer": 18, "wire_atoms_added_at_the_interface": 15, "wires_outer_layers": [{"atoms": 14, "spacing_from_the_partners_first_layer_A": 1.09}], "pairs_across_the_interface": {"Al-N": {"shortest_A": 1.87, "within_2.3_A": {"pairs_per_nm2": 38.9, "mean_A": 1.99}}, "Al-Ta": {"shortest_A": 2.94, "within_3.49_A": {"pairs_per_nm2": 38.9, "mean_A": 3.05}}, "Cu-N": {"shortest_A": 3.08}}, "work_of_separation_J_m2": 5.45, "parted_face": "The faces keep the interface's own arrangement or number of atoms, so they aren't both perfect.", "work_of_parting_one_layer_within_the_wire_J_m2": 2.54, "found_by": "learned potentials' searches over translations and the number of the wire's formula units, with the lowest forms relaxed in r²SCAN. The orientation and termination were chosen, and the interface was kept sharp.", "antisites": "The clean interface already has Cu on or near sites of the crystal's Al (2.6 to 3.2 Å from the plane) and Al on a site of the crystal's Cu (3.6 Å from the plane). Sites here are named by their atoms in the clean cell. So a guest or vacancy in such an atom's place is really on the other sublattice, and its binding includes that antisite's removal, while the other element in its place restores the crystal's order."}, "in_the_perfect_crystal": [{"form": "in place of Al", "r²SCAN": {"site_without_the_guest": {"neighbours": "4 Cu at a mean 2.56 Å and 11 Al at a mean 3.04 Å", "Voronoi_volume_A3": 15.6}, "guest_off_that_site_A": 1.13, "guest_to_neighbours_A": {"Al": [2.36, 2.37, 2.41, 2.77], "Cu": [2.52, 2.52]}, "guest_Voronoi_volume_A3": 16.2, "largest_move_of_the_host_A": 0.28, "guest_Bader_charge_e": -1.6}}], "at_the_interface": [{"form": "off its site, 2.2 Å from the plane, with one Al site left empty 1.7 Å away", "such_places_per_nm2": 0.93, "r²SCAN": {"site_without_the_guest": {"neighbours": "3 N at a mean 2.00 Å and 9 Al at a mean 2.90 Å", "Voronoi_volume_A3": 12.6}, "guest_off_that_site_A": 1.66, "guest_to_neighbours_A": {"Al": [2.27, 2.35, 2.43], "N": [3.1, 3.41, 3.49]}, "guest_Voronoi_volume_A3": 17.5, "largest_move_of_the_host_A": 0.73, "segregation_energy_eV": -1.23}}, {"form": "in place of Al, 2.3 Å from the plane", "such_places_per_nm2": 0.93, "r²SCAN": {"site_without_the_guest": {"neighbours": "2 Cu at a mean 2.60 Å and 11 Al at a mean 2.98 Å", "Voronoi_volume_A3": 16.8}, "guest_off_that_site_A": 0.67, "guest_to_neighbours_A": {"Al": [2.32, 2.43, 2.57, 2.58], "Cu": [2.74, 2.82], "N": [3.19, 3.19, 3.27]}, "guest_Voronoi_volume_A3": 17.0, "largest_move_of_the_host_A": 0.2, "segregation_energy_eV": -0.75}}, {"form": "in place of Al, 2.8 Å from the plane (the roomiest site)", "such_places_per_nm2": 0.93, "r²SCAN": {"site_without_the_guest": {"neighbours": "7 Al at a mean 2.85 Å and 4 Cu at a mean 2.81 Å", "Voronoi_volume_A3": 17.9}, "guest_off_that_site_A": 0.84, "guest_to_neighbours_A": {"Cu": [2.25, 2.42], "Al": [2.38, 2.41]}, "guest_Voronoi_volume_A3": 18.1, "largest_move_of_the_host_A": 0.47, "guest_Bader_charge_e": -1.33, "segregation_energy_eV": -0.49}}, {"form": "off its site, 1.9 Å from the plane, with one Al site left empty 1.7 Å away", "such_places_per_nm2": 0.93, "r²SCAN": {"site_without_the_guest": {"neighbours": "3 N at a mean 1.99 Å and 8 Al at a mean 2.85 Å", "Voronoi_volume_A3": 11.7}, "guest_off_that_site_A": 1.66, "guest_to_neighbours_A": {"Cu": [2.25, 2.37], "Al": [2.33, 2.37, 2.55, 2.71], "N": [2.86, 3.11, 3.31]}, "guest_Voronoi_volume_A3": 14.5, "largest_move_of_the_host_A": 1.09, "segregation_energy_eV": -0.34}}, {"form": "in place of Al, 1.9 Å from the plane", "such_places_per_nm2": 0.93, "r²SCAN": {"site_without_the_guest": {"neighbours": "3 N at a mean 1.98 Å and 1 Cu at a mean 2.48 Å", "Voronoi_volume_A3": 11.9}, "guest_off_that_site_A": 1.37, "guest_to_neighbours_A": {"Al": [2.29, 2.32], "Cu": [2.38], "N": [2.97, 3.07, 3.16]}, "guest_Voronoi_volume_A3": 16.7, "largest_move_of_the_host_A": 0.68, "guest_Bader_charge_e": -1.46, "segregation_energy_eV": -0.23}}, {"form": "in place of Al, 1.9 Å from the plane", "such_places_per_nm2": 0.93, "r²SCAN": {"site_without_the_guest": {"neighbours": "3 N at a mean 1.97 Å and 1 Cu at a mean 2.49 Å", "Voronoi_volume_A3": 11.6}, "guest_off_that_site_A": 1.34, "guest_to_neighbours_A": {"Al": [2.25, 2.32], "Cu": [2.39], "N": [3.03, 3.04, 3.06]}, "guest_Voronoi_volume_A3": 16.6, "largest_move_of_the_host_A": 0.82, "guest_Bader_charge_e": -1.46, "segregation_energy_eV": -0.21}}], "lowest_form": {"segregation_energy_eV": {"r²SCAN": -1.23, "PBEsol": -1.11, "RPBE": -1.35}, "agreement": "The methods agree on the sign. In r²SCAN, PBEsol and RPBE the interface binds the guest. They span 0.24 eV, or 18% of the largest."}, "cohesion": {"method": "The cell is parted between its two materials by 13 Å of vacuum, with a dipole correction, and relaxed. The change in the work of separation is the guest's energy on the faces less that in its lowest form at the interface (Rice and Wang's measure), so a positive one strengthens it and a negative one embrittles it. This is ideal brittle parting, with no plasticity, and it matters only as far as the guest gathers there. r²SCAN relaxed 6 of the potential's forms on the faces. The two materials stay joined at the cell's second interface.", "lab_check": "This sort missed its lab check, of the sign of a guest's effect on adhesion. With the guest in the lowest form that counted on either face, r²SCAN (in some cases r²SCAN+rVV10) had the right sign in 12 of 13 cases where it lowers a measured adhesion, and in 6 of 11 where it raises one (3 of 11 before we found values on oxides' faces unsound, and stopped counting them). With the guest kept on the wire's face those were 9 of 13 and 9 of 11. Most of the measurements are loose, and a bare face can be far more reactive than a real one.", "doubts": ["Some of these results are doubtful; see the notes after them."], "with_the_guest_on_the_face_of_the_wire": {"form": "0.8 Å beyond the outermost plane of the face of CuAl2, with one Al site left empty 2.5 Å away", "r²SCAN": {"site_without_the_guest": {"neighbours": "5 Al at a mean 2.64 Å and 1 Cu at a mean 2.66 Å"}, "guest_off_that_site_A": 2.48, "guest_to_neighbours_A": {"Al": [2.22, 2.22]}, "largest_move_of_the_host_A": 1.15, "change_in_work_function_eV": 0.43, "segregation_energy_eV": -2.75}, "change_in_work_of_separation_eV_per_guest": {"PBEsol": -1.49}, "at_this_coverage": {"r²SCAN": {"J_m2": -0.23, "percent_of_the_clean_work": -4.1}}}, "with_the_guest_on_the_face_of_the_other_material": "No form there counted, so there's no value, though that parting may be the easier one.", "notes_on_the_results": {"doubts": ["Relaxed again without the guest, the host of the form on the CuAl2 ends in another form, 0.15 eV below the clean parted cell in r²SCAN. The guest's energies there count from that host. If it takes that form only once the guest has gone, they're too high by as much.", "A form that counts on the faces moves three or more of the host's atoms by over 0.6 Å in this narrow cell, so its energy may depend on the coverage. ", "The clean CuAl2 parts more easily within itself, so this isn't where the joint would break, and its own atoms may also gain by staying on the other face.", "So its faces are metastable, and the value of a guest that disturbs them is unsure by up to about 1.4 eV."]}}, "structure": {"about": "The lowest form at the interface, relaxed in r²SCAN, in Å, from the guest outwards. The interface is normal to z.", "cell": [[6.001, 6.001, 0.0], [-12.001, 6.001, 0.0], [1.585, -1.301, 23.64]], "atoms": "S 0.00 0.00 0.00; Al 1.30 -1.72 -0.70; Al 0.93 1.73 -1.29; Al -1.77 -1.15 -1.21; Al -0.65 2.44 1.76; Al -2.09 2.20 -0.57; N -1.02 0.87 2.79; Al -2.58 0.51 1.73; Al 2.28 1.53 1.74; Al -1.16 0.95 -3.04; N 1.94 -0.02 2.80; Al -1.68 -2.44 1.71; N -0.13 -2.08 2.80; Cu -0.75 -3.43 -0.39; Al 3.43 0.76 -0.52; Al 2.10 -0.34 -2.92; Al 3.02 -1.19 1.65; Al 1.05 -3.15 1.67; Al 0.15 -2.35 -2.92; Cu 0.03 3.84 -0.28; Cu -3.90 -0.25 -0.26; N 1.08 2.76 2.73; Cu 2.67 3.16 -0.25; N -2.90 -1.23 2.73; Cu 1.06 1.68 -3.87; Ta 0.65 1.17 4.17; Cu 3.06 -3.14 -0.24; Ta -1.31 -0.80 4.17; Cu -1.85 -1.28 -3.84; Cu 4.00 -1.30 -1.62; Ta 1.46 -1.60 4.17; Cu 1.17 -4.29 -1.63; Al 0.05 3.78 -2.85; N 2.69 -2.83 2.76; Al -3.94 -0.40 -2.80; N -1.69 3.64 2.83; Al 3.16 2.65 -2.72; N -3.77 1.54 2.82; Al -2.98 2.84 -2.96; Al -4.50 -1.64 1.67; Ta -2.16 2.02 4.21; N 3.89 1.97 2.77; Al 0.18 -0.29 -5.17; Al -4.82 1.67 -1.34; Cu -1.88 4.68 -1.59; Al 3.13 -3.32 -2.83; Al 5.07 0.80 1.69; N 4.66 -0.83 2.73; Ta 3.48 0.38 4.23; N 0.69 -4.80 2.72; Ta -0.52 -3.62 4.23; Al -5.25 1.14 1.68; N -0.94 0.80 5.64; Cu -4.12 3.96 -0.89; Ta -0.12 3.99 4.25; Al 5.07 0.74 -2.82; Cu 4.07 -1.30 -4.07; Ta -4.12 -0.02 4.24; N 1.86 -0.01 5.64; Al -0.93 2.67 -5.25; Al 4.00 -4.11 1.67; N -0.13 -2.01 5.64; Al -2.88 0.70 -5.24; Cu 1.12 -4.32 -4.05; Ta -3.32 -2.82 4.22; Al 2.11 -2.29 -5.22; Al 6.10 -0.31 -0.50; Al 3.01 0.63 -5.33; Al -1.01 -3.43 -5.08; Cu 5.50 -2.88 -0.38; Al 2.90 -5.58 -0.47; N -5.70 -0.43 2.80; N 1.07 2.78 5.65; Ta 4.27 -2.42 4.22; N -2.92 -1.21 5.65; Al 5.93 -2.00 1.76; Cu -4.91 1.66 -3.94; Ta 2.28 -4.41 4.22; Cu -1.93 4.72 -4.09; Cu -6.62 0.44 -0.26; Cu -1.84 -1.24 -6.35; Al -3.96 -2.24 -5.00; Cu 1.06 1.82 -6.48; N 2.67 -2.81 5.66; N -1.73 3.60 5.67; N -3.74 1.59 5.67; Ta -2.93 4.78 4.21; Ta -4.91 2.79 4.21; Al 6.06 -2.27 -2.83; N 3.87 2.00 5.66; N 5.50 -3.64 2.77; N 3.50 -5.63 2.78; Ta 0.66 1.19 7.09; Ta -1.33 -0.81 7.10; N 4.67 -0.82 5.66; Ta 1.47 -1.61 7.10; N 0.68 -4.81 5.67; Al 0.27 -2.20 -7.17; Al -7.28 -0.88 1.69; Al -4.02 3.76 -5.17; Al -6.99 0.71 -2.79; Ta 6.26 -0.41 4.24; Ta -2.13 1.99 7.12; Al -5.86 -0.35 -5.09; Al -0.85 0.66 -7.74; Cu 4.14 -1.46 -6.48; Cu 1.16 -4.38 -6.43; Ta 3.47 0.39 7.09; Ta -0.53 -3.61 7.11; Al 6.15 -0.40 -5.11; Al 7.86 -0.08 1.79; N -5.73 -0.41 5.69; N 7.42 -1.57 2.84; Ta -6.92 0.78 4.25; Ta -0.13 3.99 7.13; Ta -4.13 -0.01 7.13; Cu -4.91 1.54 -6.45; Al -2.85 2.67 -7.28; Cu -1.87 4.77 -6.48; Ta -3.33 -2.81 7.10; Al 3.32 2.67 -7.17; Al 0.40 4.13 -7.46; Al 8.04 -0.36 -2.90; N -0.93 0.79 8.54; Ta 4.28 -2.42 7.12; N 5.47 -3.61 5.67; Ta 2.28 -4.42 7.11; N 3.47 -5.61 5.67; N 1.85 -0.01 8.52; N -0.13 -2.00 8.54; Al 1.84 0.74 -8.55; Al -3.47 -0.19 -8.17; Al 5.07 0.66 -7.29; Al -6.94 2.60 -5.13; N 1.06 2.79 8.53; Al 2.98 -3.15 -7.96; Ta -2.93 4.79 7.14; N -2.92 -1.20 8.54; Ta -4.93 2.79 7.13; Cu -1.42 -1.68 -8.89; N 2.67 -2.81 8.53; N -1.74 3.60 8.57; N -3.74 1.60 8.56; Cu 1.23 -1.57 -9.27; Ta 6.27 -0.41 7.12; N 7.47 -1.61 5.67; N 3.86 2.00 8.52; Cu 3.71 -0.89 -8.89; Cu -0.03 2.49 -9.38; N 4.66 -0.81 8.53; Cu 0.86 -4.10 -8.86; N 0.65 -4.79 8.53; Cu -2.41 1.86 -9.38; Ta -6.93 0.79 7.14; Al -5.73 3.71 -7.38; Cu 2.22 3.41 -9.21; Ta 0.68 1.20 10.00; Ta -1.32 -0.83 10.02; Cu -1.72 4.59 -8.93; Ta 1.50 -1.62 10.00; Al -8.85 0.74 -5.22; N -5.73 -0.40 8.57; Al -7.05 0.86 -7.56; Ta -2.14 2.00 10.02; Cu -5.16 1.60 -8.98; Ta 3.45 0.40 9.94; Al -3.66 5.96 -7.90; Al 4.35 1.82 -9.54; Ta -0.57 -3.59 10.04; N 5.47 -3.60 8.57; Cu -4.11 3.76 -9.24; Ta -0.12 4.01 10.04; N 3.48 -5.62 8.57; Ta -4.14 -0.03 10.04; Ta -3.35 -2.80 9.96; Ta 4.23 -2.39 10.02; Ta 2.27 -4.43 9.99; Al 6.14 -0.53 -9.47; Al -1.21 0.90 -11.23; Al -0.58 -1.95 -11.24; Al 1.87 1.72 -11.14; N 7.47 -1.60 8.57; N -0.92 0.79 11.44; N 1.89 -0.01 11.36; Ta -4.93 2.80 10.04; Ta -2.93 4.78 10.09; N -0.05 -1.98 11.43; Al 2.24 -2.77 -11.19; N 1.09 2.80 11.39; Ta 6.24 -0.36 10.00; N -2.93 -1.25 11.43; Al -2.05 3.77 -11.21; Al 4.17 -0.50 -11.26; N -1.68 3.56 11.38; N 2.66 -2.89 11.41; Al -4.16 1.62 -11.22; N -3.70 1.55 11.40; N 3.78 1.99 11.34; Al -4.91 -1.54 -11.10; Ta -6.91 0.78 10.07; N 4.60 -0.75 11.37; N 0.65 -4.74 11.32; Cu -3.60 5.80 -10.47; Al -7.11 0.55 -10.42; N -5.72 -0.39 11.38; Cu 6.26 1.27 -11.09; Al -6.47 3.16 -10.81; N 3.48 -5.56 11.38; N 5.49 -3.58 11.60; N 7.36 -1.58 11.35"}, "run_times": ["relaxations with the learned potential PET-MAD, which propose the guest's sites, 3 runs (96 to 210 atoms): 59 to 1,550 s each on 16 vCPUs (AMD EPYC, Intel Xeon).", "r²SCAN relaxation, 4 runs (96 atoms): 94 to 246 s each on 8 vCPUs (AMD EPYC, Intel Xeon).", "r²SCAN single point, with a search for lower electronic states, in the DFT code, 2 runs (96 atoms): 359 to 433 s each on 8 vCPUs (AMD EPYC, Intel Xeon).", "PBEsol stresses of the perfect crystal, for its lattice, in the DFT code (6 atoms): 51 s on 16 vCPUs (AMD EPYC).", "PBEsol single point, with a search for lower electronic states, in the DFT code, 2 runs (96 atoms): 186 to 355 s each on 8 vCPUs (Intel Xeon).", "RPBE stresses of the perfect crystal, for its lattice, in the DFT code (6 atoms): 49 s on 16 vCPUs (AMD EPYC).", "RPBE single point, with a search for lower electronic states, in the DFT code, 2 runs (96 atoms): 218 to 235 s each on 8 vCPUs (AMD EPYC, Intel Xeon).", "r²SCAN relaxation, 9 runs (210 atoms): 14 to 48 s each on one H100.", "r²SCAN relaxation, 18 runs (210 atoms): 326 to 1,298 s each on 16 vCPUs (AMD EPYC, AMD EPYC 9755, Intel Xeon, Intel Xeon 6975P-C).", "r²SCAN single point, with a search for lower electronic states, in the DFT code, 5 runs (210 atoms): 59 to 180 s each on one H100.", "r²SCAN single point, with a search for lower electronic states, in the DFT code, 6 runs (210 atoms): 1,145 to 2,850 s each on 16 vCPUs (AMD EPYC, Intel Xeon, Intel Xeon 6975P-C).", "PBEsol single point, with a search for lower electronic states, in the DFT code (210 atoms): 956 s on 16 vCPUs (Intel Xeon 6975P-C).", "PBEsol single point, with a search for lower electronic states, in the DFT code, 4 runs (210 atoms): 38 to 77 s each on one H100.", "RPBE single point, with a search for lower electronic states, in the DFT code (210 atoms): 1,023 s on 16 vCPUs (Intel Xeon).", "RPBE single point, with a search for lower electronic states, in the DFT code, 4 runs (210 atoms): 44 to 84 s each on one H100."]}